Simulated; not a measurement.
{"formula": "Bi12SiO20", "space_group": "I23", "property": "the band gap as a Kohn–Sham gap plus an explicit derivative discontinuity", "method": {"name": "the GLLB-SC potential, starting from the crystal as relaxed in r²SCAN", "program": "GPAW 26.7.0", "run_in": "GLLB-SC", "in_general": "Kuisma and colleagues' potential (2010) models exact exchange, and jumps when an electron is added. It runs self-consistently on the ground state's structure, in any antiferromagnetic order, without spin–orbit coupling. Against measured gaps (Tran and Blaha's list, 2017), at measured cells, ours err by 0.35 eV without bias for 29 common s–p semiconductors. They average 0.8 eV too high for 19 wide-gap insulators, and 0.9 too low for four copper(I) compounds. GPAW gives the levels and the discontinuity, and our own scripts find the band edges. Any check in JDFTx uses pseudopotentials from an atomic solver of our own, since it can't read GPAW's files."}, "structure": {"cell": {"a": 10.147}, "sites": [["Bi", "24f", 0.0162, 0.1759, 0.3178], ["Si", "2a", 0, 0, 0], ["O", "8c", 0.1972, 0.1972, 0.1972], ["O", "8c", 0.4061, 0.4061, 0.4061], ["O", "24f", 0.0136, 0.3667, 0.7503]], "relaxed_in": "r²SCAN", "starting_structure": "a measured one from the Crystallography Open Database"}, "values": {"band_gap_in_GLLB-SC_in_eV": 4.64, "excess_of_the_least_direct_gap_over_the_band_gap_in_GLLB-SC_in_eV": 0.24}, "notes_on_the_results": {"notes": ["Band gap in GLLB-SC, by GPAW, on the structure that r²SCAN gave: 4.64 eV, indirect, from Γ to a point near k = (0.8, 0, 0). The least direct gap is 4.88 eV, at a point near k = (0.6, 0, 0). Here k is in the reciprocal axes of the conventional cell.", "The Kohn–Sham levels lie 3.36 eV apart, and the derivative discontinuity raises the empty ones by 1.28 eV.", "Band gap in r²SCAN itself, by our DFT code in the ground state: 2.91 eV, indirect, from Γ to H."]}, "run_times": {"this_calculation": ["GPAW, GLLB-SC ground state and band-edge search (33 atoms, 3×3×3 k-mesh): 56 min on 16 vCPUs (AMD EPYC)."]}}